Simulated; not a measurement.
{"formula": "Mn7V5O16", "space_group": "P2_1/c", "property": "relaxed structure and formation energy", "method": {"name": "r²SCAN+U (U = 1.7 eV on Mn and 1 eV on V)", "program": "dft", "known_error": "On oxides and halides with a U in our tests, it missed measured formation enthalpies by 0.03 eV per atom and volumes by 1% on average. Its competing phases and elements may have used any of our builds. Put on one zero, their energies agreed within 0.13 meV per atom in nine of ten, but about one magnetic run in fifty ended in another state."}, "notes": ["A learned potential took the relaxation's first steps, and DFT finished it. No distortion of lower symmetry was looked for, except any that an order of spins or orbitals brings, so the crystal may be unstable against one.", "The hull is built from a list of measured and predicted phases of these elements, in the same method. Most of those were relaxed by a learned potential and then loosely by DFT, which in a few left the potential's cell as it was.", "The energies of the metals with a U, and of O₂, F₂ and Cl₂, each have a shift that is fitted to measured formation enthalpies.", "A label such as Mn1 counts that element's sites, in the structure's order.", "The crystal's structure is within 0.1 Å of space group Pnnm.", "The formation energy is relative to Mn's fitted energy, V's fitted energy and O₂'s fitted energy.", "In our tests on oxides, the gap in r²SCAN with a U missed measured ones by 0.5 eV on average, and was about as often too wide as too narrow.", "r²SCAN+U can choose the wrong magnetic order, or give one to a crystal that really has none.", "With a U, an order of the d orbitals can distort a crystal far more than it really does."], "caution": "Some of these results are doubtful; see the notes after them.", "structure": {"cell": {"a": 5.964, "b": 11.833, "c": 10.667, "beta": 123.81}, "sites": [["Mn", "2a", 0, 0, 0], ["Mn", "4e", 0.0051, 0.2491, 0.0022], ["Mn", "4e", 0.3819, 0.6279, 0.8817], ["Mn", "4e", 0.3827, 0.1244, 0.8813], ["V", "2c", 0, 0, 0.5], ["V", "4e", 0.0091, 0.1246, 0.2544], ["V", "4e", 0.4935, 0.6243, 0.2454], ["O", "4e", 0.2022, 0.6223, 0.4841], ["O", "4e", 0.2091, 0.1315, 0.4843], ["O", "4e", 0.2278, 0.5082, 0.2302], ["O", "4e", 0.23, 0.6277, 0.0119], ["O", "4e", 0.2444, 0.1233, 0.0209], ["O", "4e", 0.2445, 0.7338, 0.248], ["O", "4e", 0.2545, 0.0122, 0.2516], ["O", "4e", 0.2537, 0.236, 0.2503]], "relaxed_in": "r²SCAN+U (U = 1.7 eV on Mn and 1 eV on V)", "before_relaxation": {"source": "a calculated one from the Materials Project", "space_group": "Pnnm", "cell": {"a": 8.795, "b": 12.174, "c": 5.902}, "sites": [["Mn", "2a", 0, 0, 0], ["Mn", "4g", 0.0068, 0.2487, 0], ["Mn", "4g", 0.375, 0.875, 0], ["Mn", "4g", 0.3792, 0.3699, 0], ["V", "2c", 0, 0.5, 0], ["V", "8h", 0.2461, 0.6219, 0.2408], ["O", "4g", 0.2345, 0.5027, 0], ["O", "4g", 0.2415, 0.7389, 0], ["O", "4g", 0.2523, 0.0143, 0], ["O", "4g", 0.2516, 0.2316, 0], ["O", "8h", 0.0139, 0.6229, 0.2264], ["O", "8h", 0.0255, 0.123, 0.2347]]}}, "values": {"formation_energy_eV_per_atom": -2.275, "energy_above_hull_meV_per_atom": 12, "band_gap_eV": 0.55, "gap_is_direct": false, "least_direct_gap_eV": 0.6, "density_g_per_cm3": 4.75, "volume_Å3_per_atom": 11.17, "magnetic_order": "antiferromagnetic", "kind_of_order_is_decided_in_this_method": true, "net_moment_μB_per_formula_unit": 0.0, "dimensions_of_bonding": 3, "is_polar": false, "nearest_neighbours_Å": {"Mn–O": 1.94, "V–O": 1.98}, "neighbours": {"Mn1": "6 O (2 at 1.95, 2 at 1.99 and 2 at 2.23 Å) [MnO₆ octahedron, uneven bonds, angles 81 to 99°]", "Mn2": "6 O at 1.94 to 2.23 Å [MnO₆ octahedron, uneven bonds, angles 82 to 99°]", "Mn3 and Mn4": "4 O at 2.02 to 2.06 Å [MnO₄ tetrahedron, angles 104 to 112°]", "V1, V2 and V3": "6 O at 1.98 to 2.12 Å [VO₆ octahedron, angles 81 to 99°]", "O1 and O5": "3 Mn at 1.95 to 2.06 Å and 1 V at 2.08 to 2.12 Å", "O2, O4, O6, O7 and O8": "2 Mn at 1.94 to 2.23 Å and 2 V at 1.98 to 2.08 Å", "O3": "3 V (1 at 2.03 and 2 at 2.04 Å) and 1 Mn at 2.06 Å"}, "shortest_distances_of_other_pairs_Å": {"Mn–Mn": 2.95, "V–V": 2.97, "Mn–V": 2.97}, "lowest_mixture_of_other_formulas": [{"formula": "Mn5VO8", "space_group": "C2/m", "share_of_atoms": 0.5, "formation_energy_eV_per_atom": -2.155, "structure_is_from": "the Materials Project"}, {"formula": "MnV2O4", "space_group": "I4_1/a", "share_of_atoms": 0.5, "formation_energy_eV_per_atom": -2.418, "structure_is_from": "the Materials Project"}], "energy_above_that_mixture_meV_per_atom": 12}, "notes_on_the_results": {"notes": ["The crystal's relaxation began in space group Pnnm with 56 atoms in the primitive cell, and didn't keep that symmetry.", "Through its 4 to 6 O, each Mn shares edges with 0 to 2 Mn and 0 to 5 V, and corners with 4 to 6 Mn (Mn–O–Mn 118 to 121°) and 0 to 8 V. Through its 6 O, V1 shares edges with 2 Mn and 4 V, and corners with 6 Mn. Through their 6 O, V2 and V3 each share edges with 3 Mn and 3 V, and corners with 6 Mn.", "Another structure of this formula, one from the Materials Project in space group P-1, lies 4 meV per atom above the crystal, which counts as a tie, and has nearly the same volume.", "Against the structure on which the magnetic orders were first compared, the lowest one's relaxation shifts atoms by up to 0.08 Å.", "Occupations of the d shells' natural orbitals, out of 1 for each spin, with U = 1.7 eV on Mn and 1 eV on V: Mn1, majority 1.00 × 3, 0.99, 0.53 and minority 0.22, 0.15, 0.07, 0.06, 0.05; Mn2, majority 1.00 × 3, 0.99, 0.54 and minority 0.22, 0.15, 0.07, 0.06, 0.05; Mn3, majority 0.99 × 2, 0.98 × 2, 0.97 and minority 0.09, 0.08 × 2, 0.04, 0.03; Mn4, majority 0.99 × 3, 0.98 × 2 and minority 0.08, 0.07 × 2, 0.04, 0.03. Other sites are left out.", "The electrons with a U may settle in several states, and this is the lowest that a search found in this cell. The orbitals with a U have less symmetry than the starting structure, and the atoms were free to follow.", "The band gap is indirect, from the zone-boundary point k = (0.5, 0.5, −0.5) to the zone-boundary point k = (0.5, 0, −0.5). At their nearest, the two edges' k-points lie 0.27 Å⁻¹ apart. The least direct gap lies at a point near k = (0.46, 0.17, −0.49). Here k is in the reciprocal axes of the conventional cell."]}, "run_times": {"relaxation_and_ground_state": ["The learned potential PET-OMat, first guess at the structure, which DFT may not use (56 atoms): 23 s on 4 vCPUs (AMD EPYC).", "r²SCAN+U single point, 110 runs (spin-polarised): from 18 s (56 atoms, 24 k-points, light settings) to 15 min (112 atoms, 40 k-points) on 16 vCPUs, summing to 2.7 h.", "r²SCAN+U search for the lowest filling of the orbitals, 3 runs (56 atoms, 4 k-points, spin-polarised, light settings): 78 s to 36 min each on 16 vCPUs, summing to 41 min.", "r²SCAN+U relaxation, 11 runs (spin-polarised): from 3.4 min (56 atoms, 36 k-points, 11 steps) to 11 min (112 atoms, 16 k-points, 6 steps) on 16 vCPUs (Intel Xeon), summing to 70 min.", "r²SCAN+U single point with band energies, 3 runs (56 atoms, 80 k-points, spin-polarised): from 95 s (bands at 17 k-points) to 4.2 min (bands at 42 k-points) on 16 vCPUs (Intel Xeon), summing to 9.5 min.", "Together these used 76 vCPU-hours."]}}